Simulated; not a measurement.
{"step": "SiCH3* + H* → CH4* + Si*", "face": "Mo(110)", "about": "Part of a network of reactions for the thermal atomic layer deposition of Mo on itself. The slab was cut from the crystal at rev-vdW-DF2's lattice (a = 3.149 Å), and is 6.7 Å thick, with its lowest 50% of atoms held. In rev-vdW-DF2's tests of this slab with Cl, CO and an adatom, a finer k-mesh than the energies' moved an energy of adsorption by up to 0.03 eV (1.5%), a wider cell (where the site was the same) by 0.02 eV (0.8%), and more held layers by 0.02 eV (0.9%), where the percentages are of those energies' mean size. ", "method": "Plane-wave PAW DFT in our DFT code. rev-vdW-DF2 made the structures and vibrations, from starts that learned potentials proposed, and r²SCAN+rVV10, optB88-vdW and RPBE are single points on those structures. optB88-vdW is close kin to rev-vdW-DF2, so their agreement shows little, and RPBE has no dispersion, so it binds large fragments too weakly. A star marks what is adsorbed. Each fragment is alone in its cell on a clean face, where a film that grows is crowded and rough. Energies are electronic, with no zero-point energy unless they say so. The slab is Mo64, with its lowest 32 atoms held, in a cell of 1.12 nm² by 25 Å, with a dipole correction. Its k-mesh is 2×2 shifted for structures and 3×3 for energies, which are extrapolated from a Gaussian smearing of 0.2 eV. Each energy had a search for lower electronic states. rev-vdW-DF2's also tested for a magnet, and the other methods have spin only where it found one. Wavenumbers are with the slab held still, so by the reduced mass the stretch of a bond to one of its atoms is too low, by up to about half where that atom is much the lighter. Reactants and products are each at their lowest found, and apart, from runs that aren't among those timed here. Atoms count as bonded within 1.22 times the sum of their covalent radii plus 0.1 Å, and hollows of different stacking aren't told apart.", "search": "The learned potential PET-MAD began 36 scans and 80 guesses with the bonds half made, and refined the lowest. Another learned potential climbed from 32 copies of the lowest tops. DFT tried 1 of the lowest paths, and a lower one may exist. Moves between sites and conformers are taken to be faster than the step. One calculator jumped between all these structures, which is the likely cause of any warning on its trajectory's energy.", "known_errors": ["Against 15 barriers of small molecules on Ru, Rh, Ir and NiAl, derived from measurements (three are those of functionals that match molecular beams, one of them RPBE), the mean absolute error was 0.41 eV (46% of the mean size) in rev-vdW-DF2, 0.50 (55%) in r²SCAN+rVV10, 0.35 (39%) in optB88-vdW and 0.16 (18%) in RPBE. On average rev-vdW-DF2 put the 7 from the gas 0.56 eV (77%) too low, the 5 splittings on the surface 0.29 eV (31%) too low and the 3 recombinations 0.28 eV (22%) too high. In rev-vdW-DF2, 29 differences between them of over 0.2 eV (0.87 on average) were 58% off, and 86% had the right sign. So rev-vdW-DF2 missed our pass mark (0.2 eV and 25%, with differences under 50% off and 85% right in sign). RPBE met it. Trends between faces are barely tested. No measured case had a halogen, a precursor or a large ligand, or was on Mo or a silicide.", "A random 162 steps were searched again on PET-MAD alone, about three times as hard and from another seed. In rev-vdW-DF2 its top was over 0.1 eV lower (about 14% of a typical barrier) in 24, and that much higher in 11. Only 10 of the lower ones were converged saddles that lead to the products, and those were at most 0.5 eV lower.", "As a test of the program alone, VASP made r²SCAN+rVV10 single points on the same structures for 1099 steps of smaller fragments without spin. Its barriers differed from our DFT code's by a mean 0.004 eV (0.6% of their mean size), and by at most 0.03."], "outcome": "On the lowest proposed path DFT couldn't converge this step's saddle, so the barrier is only an estimate, which may be too high or too low. The top is no stationary point: DFT relaxed it with its reacting coordinates held where PET-MAD's path was highest, and with springs on any other bond within the adsorbate that was about to part. ", "reaction_energy_eV": {"rev-vdW-DF2": 0.77, "r²SCAN+rVV10": 0.92, "optB88-vdW": 0.71, "RPBE": 0.67, "range": "0.25 eV, 33% of their mean size (0.21 eV without RPBE)", "signs": "agree"}, "in_rev-vdW-DF2": {"apart": {"SiCH3*": "Si to 4 Mo", "H*": "H to 3 Mo", "CH4*": "no bond to the slab", "Si*": "Si to 4 Mo"}, "at_the_top": {"bonds_to_the_slab_Å": {"C1–Mo(s)": [2.39, 2.46, 2.49], "H3–Mo(s)": [2.01], "Si5–Mo(s)": [2.45, 2.45, 2.69, 2.88], "H6–Mo(s)": [1.89, 1.93]}, "own_bonds_Å": {"C1–H2": 1.12, "C1–H3": 1.18, "C1–H4": 1.11}, "bader_charge_e": -0.87, "bader_charges_e": {"C1": -0.42, "H2": 0.03, "H3": -0.05, "H4": 0.08, "Si5": -0.33, "H6": -0.18}, "work_function_eV": {"clean": 4.84, "with_it": 4.56}, "d_band_centre_of_the_bonded_atoms_when_clean_eV": -0.21, "largest_move_of_a_slab_atom_Å": 0.16, "wavenumbers_cm-1": "665i 147 165 193 248 301 315 447 542 886 1086 1249 1280 1373 1459 2095 2706 2927", "structure_Å": "C1 0.00 0.00 1.86; H2 -1.06 -0.12 2.21; H3 0.15 1.16 1.98; H4 0.62 -0.36 2.70; Si5 3.29 -2.24 1.80; H6 -0.06 -1.29 1.30; Mo(s) -1.44 -0.80 0.04; Mo(s) 1.38 -0.89 0.13; Mo(s) 0.38 1.67 0.05; Mo(s) 4.07 -0.78 0.01; Mo(s) 4.96 -3.43 0.07; Mo(s) 2.18 -3.50 0.01"}}, "run_times": ["a search for a fragment's poses with the learned potential PET-MAD (69 atoms): 73 s on 16 vCPUs (AMD EPYC).", "a search for a step's saddles with the learned potential PET-MAD (70 atoms): 2,265 s on 16 vCPUs (AMD EPYC).", "rev-vdW-DF2 search for a saddle and its ends in our DFT code, with the learned potential PET-MAD choosing the steps (70 atoms): 4,119 s on 16 vCPUs (Intel Xeon).", "rev-vdW-DF2 relaxation of a slab in our DFT code (64 atoms): 29 s on 16 vCPUs (AMD EPYC).", "rev-vdW-DF2 single point on a slab in our DFT code, with a search for lower electronic states, 3 runs (64 to 70 atoms): 20 to 281 s each on 16 vCPUs (AMD EPYC).", "r²SCAN+rVV10 single point on a slab in our DFT code, with a search for lower electronic states, 2 runs (64 to 70 atoms): 166 to 505 s each on 16 vCPUs (AMD EPYC, Intel Xeon).", "optB88-vdW single point on a slab in our DFT code, with a search for lower electronic states, 2 runs (64 to 70 atoms): 41 to 79 s each on 16 vCPUs (AMD EPYC).", "RPBE single point on a slab in our DFT code, with a search for lower electronic states, 2 runs (64 to 70 atoms): 45 to 53 s each on 16 vCPUs (AMD EPYC).", "searches for saddles and their ends with a learned potential, and not DFT (70 atoms): 12 s on one shared H100.", "rev-vdW-DF2 force constants of an adsorbate by finite differences in our DFT code (70 atoms): 550 s on 16 vCPUs (AMD EPYC)."]}